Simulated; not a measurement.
{"formula": "Ca4Au5Si2", "space_group": "P2/m", "property": "Mössbauer parameters", "of": {"nucleus": "197Au"}, "method": {"name": "r²SCAN", "program": "dft", "known_error": "Those of linear gold(I) were 11 to 38% too small, and those of square-planar gold(III) up to 1.9 mm/s off, most of all where the measured one is near zero."}, "notes": ["Spin–orbit coupling is left out, which can move the gradients at and beside Au. In our tests it moved some heavy elements' by next to nothing, and Bi's in Bi₂Se₃ by over half.", "Where the asymmetry is near 1, the signs and Vzz's axis say little.", "The line was fitted to shifts from −1.47 to +2.45 mm/s, so one outside that range may be further off."], "structure": {"cell": {"a": 7.071, "b": 4.156, "c": 8.354, "beta": 88.91}, "sites": [["Ca", "2m", 0.2413, 0, 0.3955], ["Ca", "2m", 0.2807, 0, 0.8728], ["Au", "1b", 0, 0.5, 0], ["Au", "2n", 0.0804, 0.5, 0.6563], ["Au", "2n", 0.3564, 0.5, 0.1399], ["Si", "2n", 0.4323, 0.5, 0.6262]], "relaxed_in": "r²SCAN", "starting_structure": "a calculated one from the Alexandria database"}, "values": {"sites": {"Au1": {"isomer_shift_mm_per_s": null, "quadrupole_splitting_mm_per_s": 4.27, "Vzz_1e21_V_per_m2": 38.8, "asymmetry": 0.49, "Vzz_axis": "along b"}, "Au2": {"isomer_shift_mm_per_s": null, "quadrupole_splitting_mm_per_s": 3.83, "Vzz_1e21_V_per_m2": 35.3, "asymmetry": 0.37, "Vzz_axis": "along b"}, "Au3": {"isomer_shift_mm_per_s": null, "quadrupole_splitting_mm_per_s": -4.36, "Vzz_1e21_V_per_m2": -36.5, "asymmetry": 0.9, "Vzz_axis": "towards a neighbouring Si"}}}, "ground_state": {"method": "r²SCAN", "program": "dft", "energy_above_hull_meV_per_atom": 85, "magnetic_order": "none"}, "notes_on_the_results": {"notes": ["The parameters are for atoms at rest. Velocities are for the γ ray of 77.3 keV. The splitting has the sign of eQVzz, for the ground level's tabulated quadrupole moment Q of +547 mb (Stone, IAEA, INDC(NDS)-0833, 2021). A site's number counts its element's sites in the structure's order.", "At Au1 the isomer shift comes out as +4.35 mm/s.", "At Au2 the isomer shift comes out as +4.64 mm/s.", "At Au3 the isomer shift comes out as +4.96 mm/s.", "By Löwdin's projections in the DFT code, Au1's d orbitals hold 9.70 electrons, and dxy + dx²−y² − (dxz + dyz)/2 − dz² is −0.04, with z along the axis of Vzz; Au2's d orbitals hold 9.67 electrons, and dxy + dx²−y² − (dxz + dyz)/2 − dz² is −0.02, with z along the axis of Vzz; Au3's d orbitals hold 9.67 electrons, and dxy + dx²−y² − (dxz + dyz)/2 − dz² is +0.07, with z along the axis of Vzz. These counts move charge from anions to cations, so they compare only between sites with like neighbours, and to about 0.03 electron. A positive imbalance makes Vzz more positive, but uneven p orbitals, which aren't counted, often outweigh it.", "The isomer shift is against a source in Pt, from the density at the nucleus by a straight line that is fitted to the measured shifts of 12 sites. It misses those by nearly a fifth of their range, so the shift isn't given as a value."]}, "run_times": {"this_property": ["r²SCAN single point with electric field gradients (11 atoms, 756 k-points): 2.1 min on 4 vCPUs (Intel Xeon).", "r²SCAN single point with electric field gradients on a coarser k-mesh as a check (11 atoms, 360 k-points): 52 s on 4 vCPUs (Intel Xeon).", "r²SCAN single point (11 atoms, 360 k-points): 22 s on 16 vCPUs (AMD EPYC).", "Together these used 18 vCPU-minutes."]}}